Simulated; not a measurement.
{"formula": "Y3Ag4MnS8", "space_group": "C2/m", "property": "band gap and magnetic moments under pressure", "method": {"name": "r²SCAN, from cells of slightly less and more volume with the shape and atoms relaxed, at 0 K", "program": "dft", "known_error": "In our tests of r²SCAN on nine mostly stiff crystals without moments, the gap's dE/d ln V was on average 1.0 eV from the measured one and its dE/dP 7 meV per GPa, though a soft crystal's error per GPa can be many times that, and those tests say nothing of a magnet's slopes."}, "notes": ["The remaining notes are on the crystal's structure and ground state.", "r²SCAN can choose the wrong magnetic order, or give one to a crystal that really has none."], "caution": "Some of these results are doubtful; see the notes after them.", "values": {"gap_slope_with_pressure_meV_per_GPa": null, "gap_slope_with_log_volume_eV": null, "least_direct_gap_slope_with_log_volume_eV": null, "log_moment_slope_with_log_volume": 0.04, "hydrostatic_bulk_modulus_GPa": 52.0}, "structure": {"cell": {"a": 13.088, "b": 7.788, "c": 7.978, "beta": 124.53}, "sites": [["Ag", "2a", 0, 0, 0], ["Ag", "2b", 0, 0.5, 0], ["Ag", "4f", 0.25, 0.25, 0.5], ["Y", "2c", 0, 0, 0.5], ["Y", "4e", 0.25, 0.25, 0], ["Mn", "2d", 0, 0.5, 0.5], ["S", "4i", 0.2269, 0, 0.2166], ["S", "4i", 0.2509, 0, 0.763], ["S", "8j", 0.0028, 0.2804, 0.2898]], "relaxed_in": "r²SCAN", "starting_structure": "a calculated one from the Alexandria database"}, "ground_state": {"method": "r²SCAN", "program": "dft", "energy_above_hull_meV_per_atom": 55, "band_gap_eV": 0.16, "magnetic_order": "ferromagnetic"}, "notes_on_the_results": {"notes": ["With 1% less and more volume (steps of 0.01 in ln V), and the shape and atoms relaxed, in the same magnetic order, the pressure changes by +0.61 and −0.43 GPa, which is a bulk modulus of 52.0 GPa. Each 1% of volume changes a by 0.15%, b by 0.19% and c by 1.25%, and the angles too.", "The r²SCAN gap changes by +14 meV when squeezed and by −7 meV when stretched. Those make no single slope. The squeezed side alone gives a dE/d ln V of −1.36 eV and the stretched side −0.70, and neither counts as a result.", "The least direct gap is given no slope, since the cell folds the bands of a smaller one.", "The integral of the spin density's size, which is 0.30 μB per atom, changes by −0.04% when squeezed and by +0.04% when stretched, so d ln m/d ln V is 0.04. The net moment doesn't change.", "The remaining notes are on the crystal's structure and ground state.", "The gap depends on the magnetic order: on the k-points of the final runs in r²SCAN, an order with opposed spins at +7.3 meV per Mn has a gap about 0.4 eV wider than the given order's.", "Calculated moments can open a gap as narrow as this crystal's in one that is really a metal, as r²SCAN's do in TaSe₂, though a real gap may also be wider."]}, "run_times": {"this_property": ["r²SCAN relaxation in a fixed cell, 7 runs (16 atoms, 5×5×5 k-mesh, spin-polarised): from 21 s to 38 s (both of those: 3 steps) on 16 vCPUs (AMD EPYC), summing to 3.5 min.", "r²SCAN single point with band energies, 3 runs (16 atoms, 5×5×5 k-mesh, bands at 137 k-points, spin-polarised): 28 to 32 s each on 16 vCPUs (AMD EPYC), summing to 89 s.", "Together these used 80 vCPU-minutes."]}}